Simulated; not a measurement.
{"formula": "CsNaCeBr6", "space_group": "P-31c", "property": "refractive index and optical absorption", "method": {"name": "r²SCAN+rVV10 by independent particles, moved to HSE06's gap, without excitons, local fields, phonons or spin–orbit coupling", "program": "dft", "known_error": "In our tests on 54 crystals with direct gaps over 1.2 eV, it missed the refractive index measured below the gap by 3% on average, while Abbe numbers were about a quarter too high, and absorption near the edge was often only half the measured."}, "notes": ["r²SCAN+rVV10 misplaces the f levels of Ce, so the transitions from or to them are unreliable.", "The onsets share the error of HSE06's gap. In our three tests on gaps that end in an empty f level, HSE06 without spin–orbit coupling lay 0 to 1.1 eV above the measured optical gap.", "Coordinates of k are in the reciprocal axes of the conventional cell.", "The remaining notes are on the crystal's structure and ground state.", "r²SCAN leaves the 4f electron of trivalent Ce at the Fermi level, which can make an insulator a metal. A partly filled 4f shell has several states in r²SCAN, and a calculation can end in one that is up to 0.1 eV per atom above the lowest.", "The gap of a halide in r²SCAN+rVV10 is typically 25 to 35% too narrow, by our tests."], "caution": "Some of these results are doubtful; see the notes after them.", "structure": {"cell": {"a": 7.426, "c": 15.427}, "sites": [["Cs", "2b", 0, 0, 0], ["Na", "2c", "1/3", "2/3", 0.25], ["Ce", "2d", "2/3", "1/3", 0.25], ["Br", "12i", 0.014, 0.3808, 0.6439]], "relaxed_in": "r²SCAN+rVV10", "starting_structure": "a calculated one from the Alexandria database"}, "values": {"refractive_index_at_long_wavelengths": 1.76, "electronic_permittivity": 3.11, "refractive_index_at_589_nm": 1.87, "refractive_index_at_589_nm_by_polarisation": {"across c": 1.87, "along c": 1.86}, "birefringence_at_long_wavelengths": 0.003, "birefringence_at_589_nm": 0.008, "abbe_number": null, "onset_of_direct_absorption_at_1_per_μm_eV": 2.88, "onset_above_band_gap_eV": 0.16, "onset_of_direct_absorption_at_10_per_μm_eV": 2.92, "direct_absorption_at_589_nm_per_μm": 0, "efficiency_of_an_ideal_solar_cell_0.5_μm_thick_by_direct_absorption_percent": 6.0}, "ground_state": {"method": "r²SCAN+rVV10", "program": "dft", "energy_above_hull_meV_per_atom": 52, "magnetic_order": "none"}, "notes_on_the_results": {"notes": ["Every transition is moved up by 1.20 eV, which makes the least direct gap 2.74 eV, as in HSE06. That is also its band gap, to within 0.02 eV.", "The transition across r²SCAN+rVV10's least direct gap, at a point near k = (0.19, 0.16, 0.4), is forbidden or nearly so: its Kane energy 2|p|²/m is under 0.01 eV. No transition at that point up to 3.0 eV higher has a mean Kane energy of 1 eV.", "The polarisations' onsets lie close together: their spread, from where one reaches 1 per μm to where all do, is 0.01 eV.", "Up to 10 eV, the mean ε₂, smoothed by 0.1 eV, has peaks of 2.5 at 3.1 eV, 3.7 at 4.8 eV, 4.6 at 6.9 eV and 3.6 at 8.8 eV.", "The mean index rises by 0.1346 from 656 to 486 nm, for an Abbe number of 6.4, which doesn't count, since the crystal absorbs at or near those wavelengths.", "Sunlight (AM1.5G) offers 3.8 mA/cm² above the band gap of 2.72 eV, of which a film 500 nm thick on a mirror, with no reflection at its front, absorbs 2.7. With only the radiative loss of a perfect absorber with that gap, a film's efficiency would be 6.0%.", "Spin–orbit coupling, which is left out, narrows the least direct gap by 0.24 eV, and may move the onsets by as much.", "The remaining notes are on the crystal's structure and ground state.", "Its Ce comes out tetravalent, with no moment, which is doubtful in a compound without N, O, F or Cl: in our tests Ce was trivalent in all 30 such compounds that had a gap and a measured structure, though most of their formulas ask for that. So the real crystal, if it exists, may have moments on Ce, and then a narrower gap or none, whatever the method's usual error."]}, "run_times": {"this_property": ["HSE06 single point with band energies (18 atoms, 18 k-points, bands at 3 k-points): 2.8 min on 32 vCPUs (Intel Xeon).", "r²SCAN+rVV10 single point with independent-particle optics (18 atoms, 32 k-points, 218 bands, k·p interpolation between the k-points): 1.7 min on 4 vCPUs (Intel Xeon).", "r²SCAN+rVV10 single point with independent-particle optics (18 atoms, 32 k-points, 1 k-point for the optics, 64 empty bands): 1.9 min on 4 vCPUs (Intel Xeon).", "Together these used 1.7 vCPU-hours."]}}